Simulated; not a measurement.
{"formula": "PbTe", "space_group": "Fm-3m", "property": "sound speeds, the Debye temperature, and rough estimates of the thermal conductivity", "method": {"name": "Christoffel's equation for sound, starting from the crystal as relaxed in r²SCAN+D4", "program": "dft", "run_in": "r²SCAN+D4", "by_quantity": ["Debye temperature, longitudinal speed of sound, transverse speed of sound: r²SCAN+D4, from the elastic constants"], "in_general": "The elastic constants, from strained cells in the ground state's own method, give the speeds and the Debye temperature. Cahill's model gives the conductivity of a glass, and Slack's formula a rough one for the crystal, with no scattering calculated and the anharmonicity guessed from Poisson's ratio. In our test on 51 measured crystals, with r²SCAN's elastic constants, Slack's was typically off by a factor of 2.6, either way. The ground state's own program gives the stresses. Our own scripts fit the elastic constants to them, and apply the published formulas."}, "values": {"longitudinal_sound_speed_of_a_polycrystal_in_km/s": 3.07, "shear_sound_speed_of_a_polycrystal_in_km/s": 1.83, "Debye_mean_of_the_sound_speeds_in_km/s": 1.92, "highest_sound_speed_in_any_direction_in_km/s": 3.8, "lowest_sound_speed_in_any_direction_in_km/s": 1.38, "acoustic_impedance_of_a_polycrystal_in_MRayl": 24.7, "Debye_temperature_from_the_elastic_constants_in_K": 176, "least_lattice_thermal_conductivity_at_300_K_by_Cahill's_model_in_W/(m_K)": 0.34, "lattice_thermal_conductivity_at_300_K_by_Slack's_formula_in_W/(m_K)": 10.6}, "structure": {"cell": {"a": 6.509}, "sites": [["Pb", "4a", 0, 0, 0], ["Te", "4b", 0.5, 0.5, 0.5]], "relaxed_in": "r²SCAN+D4", "starting_structure": "a measured one from the Crystallography Open Database"}, "notes_on_the_results": {"notes": ["Sound, from the elastic constants by the DFT code's r²SCAN+D4: in a polycrystal 3.07 km/s lengthwise and 1.83 in shear, from a bulk modulus of 39.9 GPa, a shear modulus of 26.9 GPa and a density of 8.06 g/cm³. Its acoustic impedance is 24.7 MRayl.", "The three waves' speeds in km/s are 3.80, 1.38 and 1.38 along a. Over all directions they range from 1.38 to 3.80.", "Debye temperature: 176 K, from a mean speed of 1.92 km/s, which is over the single crystal's directions and weights the slowest waves most.", "Cahill's model gives 0.34 W/(m K) at 300 K for the conductivity that its lattice would have as a glass, which is roughly the least that it could have.", "Slack's formula gives 11 W/(m K) at 300 K, for 2 atoms in the primitive cell and a Grüneisen parameter of 1.38, which is only guessed from Poisson's ratio, 0.22. No scattering of phonons was calculated.", "A scan of these strained cells with the program dftd4 found no sharp step in D4."]}, "run_times": {"this_calculation": ["r²SCAN+D4 relaxation in a fixed cell for the elastic constants, 3 runs (2 atoms, 7×7×7 k-mesh, 1 step): 3 to 14 s each on 4 vCPUs (Intel Xeon), summing to 21 s.", "dftd4, D4 dispersion coefficients under strain (2 atoms): 1 s on 4 vCPUs (AMD EPYC).", "Together these used 88 vCPU-seconds."]}}